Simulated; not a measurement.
{"formula": "K2MnTiS4", "space_group": "Fddd", "property": "relaxed structure and formation energy", "method": {"name": "r²SCAN+rVV10", "program": "dft"}, "notes": ["A learned potential took the relaxation's first steps, and DFT finished it. No distortion of lower symmetry was looked for, except any that an order of spins or orbitals brings, so the crystal may be unstable against one.", "The hull is built from a list of measured and predicted phases of these elements, in the same method. Most of those were relaxed by a learned potential and then loosely by DFT, which in a few left the potential's cell as it was.", "In our tests the cohesive energies of 22 transition metals missed by 0.4 eV per atom on average, and a compound carries its elements' errors in proportion.", "Our list of phases has no other structure of this formula, so none was compared.", "Without a U, the gap in r²SCAN+rVV10 of a compound with moments on an open d shell can be several times too narrow.", "r²SCAN+rVV10 can choose the wrong magnetic order, or give one to a crystal that really has none."], "values": {"formation_energy_eV_per_atom": -1.427, "energy_above_hull_meV_per_atom": 51, "cohesive_energy_eV_per_atom": 4.24, "band_gap_eV": 1.07, "gap_is_direct": false, "least_direct_gap_eV": 1.48, "density_g_per_cm3": 2.42, "volume_Å3_per_atom": 26.56, "magnetic_order": "antiferromagnetic", "kind_of_order_is_decided_in_this_method": true, "net_moment_μB_per_formula_unit": 0.0, "dimensions_of_bonding": 3, "is_polar": false, "nearest_neighbours_Å": {"Ti–S": 2.27, "Mn–S": 2.35, "K–S": 3.44}, "neighbours": {"K": "8 S at 3.44 to 3.54 Å", "Mn": "4 S at 2.35 Å and 2 Ti at 2.88 Å [MnS₄ tetrahedron, angles 100 to 116°]", "Ti": "4 S at 2.27 Å and 2 Mn at 2.88 Å [TiS₄ tetrahedron, angles 105 to 114°]", "S": "1 Ti at 2.27 Å, 1 Mn at 2.35 Å (Ti–S–Mn 77°) and 4 K at 3.44 to 3.54 Å"}, "shortest_distances_of_other_pairs_Å": {"K–Mn": 3.9, "K–Ti": 3.9}, "lowest_mixture_of_other_formulas": [{"formula": "K2TiS3", "space_group": "C2/c", "share_of_atoms": 0.469, "formation_energy_eV_per_atom": -1.601, "structure_is_from": "the Materials Project"}, {"formula": "K2Mn3S4", "space_group": "P2/c", "share_of_atoms": 0.352, "formation_energy_eV_per_atom": -1.298, "structure_is_from": "the Materials Project"}, {"formula": "KTi3S6", "space_group": "R-3", "share_of_atoms": 0.156, "formation_energy_eV_per_atom": -1.621, "structure_is_by_analogy": true}, {"formula": "MnS2", "space_group": "P-3m1", "share_of_atoms": 0.023, "formation_energy_eV_per_atom": -0.8, "structure_is_by_analogy": true}], "energy_above_that_mixture_meV_per_atom": 51}, "structure": {"origin_choice": 2, "cell": {"a": 5.766, "b": 12.969, "c": 22.734}, "sites": [["K", "16g", 0.125, 0.125, 0.3033], ["Mn", "8a", 0.125, 0.125, 0.125], ["Ti", "8b", 0.125, 0.125, 0.625], ["S", "32h", 0.1141, 0.2737, 0.8205]], "relaxed_in": "r²SCAN+rVV10", "before_relaxation": {"source": "a calculated one from the Alexandria database", "space_group": "Fddd", "origin_choice": 2, "cell": {"a": 5.785, "b": 13.349, "c": 23.254}, "sites": [["K", "16g", 0.125, 0.125, 0.3036], ["Mn", "8a", 0.125, 0.125, 0.125], ["Ti", "8b", 0.125, 0.125, 0.625], ["S", "32h", 0.1165, 0.2764, 0.8215]]}}, "notes_on_the_results": {"notes": ["Through its 4 S, Mn shares edges with 2 Ti. Through its 4 S, Ti shares edges with 2 Mn. That count leaves out K.", "The formation energy is relative to bcc K, antiferromagnetic δ-Mn (lower in r²SCAN+rVV10 than its usual form), ω-Ti (lower in r²SCAN+rVV10 than its usual form) and orthorhombic S₈.", "The band gap is indirect, from a point near k = (0.48, 0.03, 0) to Γ. The least direct gap lies at a point near k = (0.27, 0, 0). Here k is in the reciprocal axes of the conventional cell."], "on_the_method": {"known_error": "On compounds with a large volume per atom in our tests, it missed measured formation enthalpies by 0.06 eV per atom and volumes by 1.7% on average. Its competing phases and elements may have used any of our builds. Put on one zero, their energies agreed within 0.13 meV per atom in nine of ten, but about one magnetic run in fifty ended in another state."}}, "run_times": {"relaxation_and_ground_state": ["The learned potential PET-OMat, first guess at the structure, which DFT may not use (16 atoms): 12 s on 4 vCPUs (AMD EPYC).", "r²SCAN+rVV10 single point (16 atoms, 20 k-points, spin-polarised): 18 s on 4 vCPUs (Intel Xeon).", "r²SCAN+rVV10 single point, 9 runs (spin-polarised): from 6 s (16 atoms, 48 k-points, light settings) to 52 s (32 atoms, 36 k-points, light settings) on 16 vCPUs, summing to 2.9 min.", "r²SCAN+rVV10 relaxation (16 atoms, 48 k-points, spin-polarised, 6 steps): 18 s on 16 vCPUs (Intel Xeon).", "r²SCAN+rVV10 single point with band energies, 4 runs (16 atoms, 120 k-points, spin-polarised): from 25 s (bands at 43 k-points) to 54 s (bands at 28 k-points) on 16 vCPUs, summing to 2.5 min.", "Together these used 93 vCPU-minutes."]}}